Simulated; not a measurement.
{"material": "Cd(0001) on TiSi₂(010) (C49 structure)", "family": "metal films on silicides and a germanide", "design": {"metal": "Cd(0001)", "substrate": "C49-TiSi2(010)"}, "interface": "Cd(0001) on TiSi₂(010) (C49 structure)", "metal_structure": "hcp", "model": "A clean film on a clean face, at 0 K. It is strained to a common cell with at least six of its atoms to a layer, and never to a smaller one or a multiple of that, even where the two lattices match, so it usually meets the face at many different sites. The work of adhesion is the work to part them, or twice the metal's surface energy if that is less. The contact angle follows from it by the Young–Dupré equation.", "method": "r²SCAN+rVV10 with PAW at 450 eV, in the DFT code. The learned potential PET-MAD searched for the face's reconstruction and the film's placing, and DFT relaxed the lowest that it found, with the ceramic's lower half held and the film's outer layers rigid. There is no dipole correction. Each material's crystal and surface energy, and an insulator's band edges, were calculated once beforehand, and aren't among this design's timed runs.", "check_against_measurements": {"summary": "No measurement of wetting was found for these crystals, so the values are unchecked. On insulating oxides and halides, the same method's changes were 0.73 J/m² off, against 0.84 for predicting none.", "properties": {}}, "work_of_adhesion_J_per_m2": 0.92, "work_to_part_J_per_m2": 1.34, "work_to_part_before_sides_relax_J_per_m2": 1.48, "work_to_part_by_PET_MAD_J_per_m2": 1.11, "given_back_as_sides_relax_J_per_m2": {"film": 0.11, "ceramic": 0.03}, "contact_angle_degrees": 0, "metal_surface_energy_J_per_m2": 0.46, "ceramic_surface_energy_mean_of_both_faces_J_per_m2": 2.02, "first_layer_above_highest_ceramic_atom_angstrom": 2.35, "first_layer_to_nearest_ceramic_atom": {"Cd–Si": {"least_angstrom": 2.73, "mean_angstrom": 2.85, "film_atoms": 12, "film_atoms_near_the_least": 11, "near_means_within_angstrom": 0.35}, "Cd–Ti": {"least_angstrom": 3.15, "mean_angstrom": 3.32, "film_atoms": 12, "film_atoms_near_the_least": 11, "near_means_within_angstrom": 0.35}}, "in_the_top_angstrom_of_a_cell_of_the_bare_face": "1 Si and 1 Ti", "area_angstrom2": 87.8, "film_principal_strains": [0.0151, -0.0556], "angle_as_laid_between_film_shortest_in_plane_bond_and_face_shortest_repeat_degrees": 11.4, "k_mesh": [3, 3, 1], "crystals": ["TiSi₂ is indexed in Cmcm, with a = 3.521 Å, b = 13.469 Å, c = 3.562 Å, as DFT relaxed it. It started from the Materials Project's entry mp-1077503, which PET-MAD relaxed first."], "structure_relaxed_by_PET_MAD": {"cell_angstrom": [[-7.043, 3.562, 0.0], [-3.521, -10.687, 0.0], [0.0, 0.0, 33.918]], "elements": ["Si", "Si", "Si", "Si", "Si", "Si", "Si", "Ti", "Ti", "Ti", "Ti", "Ti", "Ti", "Ti", "Si", "Si", "Si", "Si", "Si", "Si", "Si", "Si", "Si", "Si", "Si", "Si", "Si", "Si", "Ti", "Ti", "Ti", "Ti", "Ti", "Ti", "Ti", "Si", "Si", "Si", "Si", "Si", "Si", "Si", "Si", "Si", "Si", "Si", "Si", "Si", "Si", "Ti", "Ti", "Ti", "Ti", "Ti", "Ti", "Ti", "Si", "Si", "Si", "Si", "Si", "Si", "Si", "Si", "Si", "Si", "Si", "Si", "Si", "Si", "Ti", "Ti", "Ti", "Ti", "Ti", "Ti", "Ti", "Si", "Si", "Si", "Si", "Si", "Si", "Si", "Cd", "Cd", "Cd", "Cd", "Cd", "Cd", "Cd", "Cd", "Cd", "Cd", "Cd", "Cd", "Cd", "Cd", "Cd", "Cd", "Cd", "Cd", "Cd", "Cd", "Cd", "Cd", "Cd", "Cd", "Cd", "Cd", "Cd", "Cd", "Cd", "Cd", "Cd", "Cd", "Cd", "Cd", "Cd", "Cd", "Cd", "Cd", "Cd", "Cd", "Cd", "Cd", "Cd", "Cd", "Cd", "Cd", "Cd", "Cd"], "positions_angstrom": [[-7.048, -6.239, 5.5], [-7.048, -2.677, 5.5], [-7.048, 0.886, 5.5], [-3.527, -6.239, 5.5], [-3.527, -2.677, 5.5], [-3.527, 0.886, 5.5], [-3.527, -9.802, 5.5], [-5.286, -4.457, 5.985], [-5.286, -0.895, 5.985], [-5.286, 2.667, 5.985], [-1.765, -4.457, 5.985], [-1.765, -0.895, 5.985], [-5.286, -8.02, 5.985], [-8.808, -4.457, 5.985], [-5.285, -6.236, 7.952], [-5.285, -2.674, 7.952], [-5.285, 0.888, 7.952], [-8.806, -2.674, 7.952], [-1.764, -2.674, 7.952], [-1.764, 0.888, 7.952], [-8.806, -6.236, 7.952], [-7.046, -4.455, 7.958], [-7.046, -0.893, 7.958], [-7.046, 2.67, 7.958], [-3.524, -4.455, 7.958], [-3.524, -0.893, 7.958], [-7.046, -8.017, 7.958], [-3.524, -8.017, 7.958], [-7.044, -6.235, 9.954], [-7.044, -2.673, 9.954], [-7.044, 0.89, 9.954], [-3.522, -6.235, 9.954], [-3.522, -2.673, 9.954], [-3.522, 0.89, 9.954], [-3.522, -9.797, 9.954], [-5.282, -4.453, 10.545], [-5.282, -0.891, 10.545], [-5.282, 2.672, 10.545], [-1.761, -4.453, 10.545], [-1.761, -0.891, 10.545], [-5.282, -8.015, 10.545], [-8.804, -4.453, 10.545], [-5.279, -6.235, 12.129], [-5.28, -2.672, 12.128], [-5.283, 0.89, 12.129], [-8.801, -2.672, 12.128], [-1.759, -2.672, 12.128], [-1.759, 0.891, 12.127], [-8.801, -6.235, 12.127], [-7.042, -4.452, 12.739], [-7.042, -0.891, 12.742], [-7.044, 2.675, 12.741], [-3.516, -4.453, 12.744], [-3.517, -0.89, 12.738], [-7.04, -8.016, 12.746], [-3.514, -8.018, 12.737], [-7.038, -6.226, 14.723], [-7.04, -2.672, 14.728], [-7.047, 0.897, 14.727], [-3.512, -6.234, 14.724], [-3.516, -2.658, 14.727], [-3.519, 0.892, 14.725], [-3.518, -9.789, 14.733], [-5.274, -4.445, 14.741], [-5.283, -0.887, 14.741], [-5.286, 2.681, 14.74], [-1.759, -4.448, 14.755], [-1.758, -0.88, 14.757], [-5.275, -8.014, 14.738], [-8.8, -4.452, 14.754], [-5.272, -6.245, 16.697], [-5.276, -2.665, 16.717], [-5.293, 0.89, 16.703], [-8.78, -2.676, 16.737], [-1.781, -2.666, 16.741], [-1.736, 0.911, 16.736], [-8.824, -6.239, 16.737], [-7.027, -4.488, 17.316], [-7.03, -0.881, 17.243], [-7.06, 2.648, 17.317], [-3.532, -4.465, 17.19], [-3.523, -0.841, 17.353], [-7.048, -8.013, 17.083], [-3.497, -7.981, 17.384], [-15.569, -4.763, 19.423], [-13.458, -6.825, 20.005], [-11.441, -8.996, 19.873], [-16.284, -7.443, 19.746], [-14.314, -9.58, 19.514], [-12.316, -11.63, 19.426], [-17.347, -10.045, 19.596], [-15.386, -12.21, 19.639], [-13.209, -14.23, 20.082], [-18.224, -12.801, 19.782], [-16.083, -14.907, 19.437], [-10.553, -6.256, 19.533], [-10.114, -7.844, 22.386], [-15.124, -6.355, 22.829], [-13.074, -8.478, 22.835], [-11.013, -10.524, 22.656], [-15.99, -9.042, 22.543], [-13.93, -11.126, 22.162], [-11.888, -13.182, 22.777], [-16.88, -11.71, 22.642], [-14.838, -13.757, 22.824], [-12.761, -15.888, 22.769], [-17.732, -14.415, 22.33], [-12.162, -5.772, 22.686], [-15.439, -4.791, 25.633], [-13.385, -6.869, 25.633], [-11.331, -8.947, 25.633], [-16.32, -7.463, 25.633], [-14.265, -9.541, 25.633], [-12.211, -11.619, 25.633], [-17.2, -10.134, 25.633], [-15.146, -12.213, 25.633], [-13.092, -14.291, 25.633], [-18.08, -12.806, 25.633], [-16.026, -14.884, 25.633], [-10.45, -6.275, 25.633], [-10.059, -7.859, 28.418], [-15.048, -6.374, 28.418], [-12.994, -8.452, 28.418], [-10.94, -10.53, 28.418], [-15.928, -9.046, 28.418], [-13.874, -11.124, 28.418], [-11.82, -13.202, 28.418], [-16.808, -11.718, 28.418], [-14.754, -13.796, 28.418], [-12.7, -15.874, 28.418], [-17.689, -14.39, 28.418], [-12.113, -5.78, 28.418]]}, "structure_relaxed_by_DFT": {"cell_angstrom": [[-7.043, 3.562, 0.0], [-3.521, -10.687, 0.0], [0.0, 0.0, 33.918]], "elements": ["Si", "Si", "Si", "Si", "Si", "Si", "Si", "Ti", "Ti", "Ti", "Ti", "Ti", "Ti", "Ti", "Si", "Si", "Si", "Si", "Si", "Si", "Si", "Si", "Si", "Si", "Si", "Si", "Si", "Si", "Ti", "Ti", "Ti", "Ti", "Ti", "Ti", "Ti", "Si", "Si", "Si", "Si", "Si", "Si", "Si", "Si", "Si", "Si", "Si", "Si", "Si", "Si", "Ti", "Ti", "Ti", "Ti", "Ti", "Ti", "Ti", "Si", "Si", "Si", "Si", "Si", "Si", "Si", "Si", "Si", "Si", "Si", "Si", "Si", "Si", "Ti", "Ti", "Ti", "Ti", "Ti", "Ti", "Ti", "Si", "Si", "Si", "Si", "Si", "Si", "Si", "Cd", "Cd", "Cd", "Cd", "Cd", "Cd", "Cd", "Cd", "Cd", "Cd", "Cd", "Cd", "Cd", "Cd", "Cd", "Cd", "Cd", "Cd", "Cd", "Cd", "Cd", "Cd", "Cd", "Cd", "Cd", "Cd", "Cd", "Cd", "Cd", "Cd", "Cd", "Cd", "Cd", "Cd", "Cd", "Cd", "Cd", "Cd", "Cd", "Cd", "Cd", "Cd", "Cd", "Cd", "Cd", "Cd", "Cd", "Cd"], "positions_angstrom": [[-7.048, -6.239, 5.5], [-7.048, -2.677, 5.5], [-7.048, 0.886, 5.5], [-3.527, -6.239, 5.5], [-3.527, -2.677, 5.5], [-3.527, 0.886, 5.5], [-3.527, -9.802, 5.5], [-5.286, -4.457, 5.985], [-5.286, -0.895, 5.985], [-5.286, 2.667, 5.985], [-1.765, -4.457, 5.985], [-1.765, -0.895, 5.985], [-5.286, -8.02, 5.985], [-8.808, -4.457, 5.985], [-5.285, -6.236, 7.952], [-5.285, -2.674, 7.952], [-5.285, 0.888, 7.952], [-8.806, -2.674, 7.952], [-1.764, -2.674, 7.952], [-1.764, 0.888, 7.952], [-8.806, -6.236, 7.952], [-7.046, -4.455, 7.958], [-7.046, -0.893, 7.958], [-7.046, 2.67, 7.958], [-3.524, -4.455, 7.958], [-3.524, -0.893, 7.958], [-7.046, -8.017, 7.958], [-3.524, -8.017, 7.958], [-7.044, -6.235, 9.954], [-7.044, -2.673, 9.954], [-7.044, 0.89, 9.954], [-3.522, -6.235, 9.954], [-3.522, -2.673, 9.954], [-3.522, 0.89, 9.954], [-3.522, -9.797, 9.954], [-5.282, -4.453, 10.545], [-5.282, -0.891, 10.545], [-5.282, 2.672, 10.545], [-1.761, -4.453, 10.545], [-1.761, -0.891, 10.545], [-5.282, -8.015, 10.545], [-8.804, -4.453, 10.545], [-5.28, -6.232, 12.132], [-5.28, -2.669, 12.131], [-5.282, 0.892, 12.132], [-8.803, -2.67, 12.131], [-1.758, -2.67, 12.131], [-1.759, 0.893, 12.13], [-8.801, -6.232, 12.13], [-7.041, -4.447, 12.704], [-7.043, -0.888, 12.711], [-7.043, 2.678, 12.708], [-3.519, -4.448, 12.71], [-3.517, -0.887, 12.703], [-7.042, -8.012, 12.71], [-3.516, -8.015, 12.706], [-7.038, -6.221, 14.714], [-7.038, -2.671, 14.725], [-7.039, 0.899, 14.724], [-3.514, -6.232, 14.719], [-3.515, -2.656, 14.723], [-3.516, 0.889, 14.716], [-3.517, -9.789, 14.733], [-5.275, -4.443, 14.718], [-5.279, -0.887, 14.718], [-5.28, 2.681, 14.726], [-1.756, -4.446, 14.737], [-1.754, -0.882, 14.724], [-5.275, -8.014, 14.723], [-8.799, -4.448, 14.723], [-5.277, -6.231, 16.66], [-5.269, -2.658, 16.688], [-5.271, 0.902, 16.667], [-8.772, -2.655, 16.692], [-1.779, -2.658, 16.698], [-1.737, 0.915, 16.697], [-8.81, -6.233, 16.702], [-7.039, -4.475, 17.296], [-7.008, -0.854, 17.227], [-7.072, 2.642, 17.32], [-3.54, -4.466, 17.204], [-3.504, -0.835, 17.312], [-7.038, -8.007, 17.123], [-3.472, -7.96, 17.31], [-15.606, -4.759, 19.447], [-13.463, -6.785, 19.946], [-11.468, -8.963, 19.946], [-16.326, -7.422, 19.777], [-14.333, -9.544, 19.523], [-12.322, -11.603, 19.395], [-17.354, -10.045, 19.545], [-15.362, -12.19, 19.686], [-13.171, -14.208, 20.15], [-18.208, -12.804, 19.774], [-16.043, -14.867, 19.428], [-10.542, -6.226, 19.474], [-10.115, -7.895, 22.533], [-15.126, -6.402, 22.83], [-13.088, -8.526, 22.801], [-11.0, -10.582, 22.674], [-15.983, -9.103, 22.41], [-13.918, -11.19, 22.235], [-11.876, -13.233, 22.82], [-16.873, -11.767, 22.739], [-14.843, -13.822, 22.837], [-12.743, -15.944, 22.736], [-17.718, -14.474, 22.243], [-12.164, -5.828, 22.662], [-15.47, -4.809, 25.529], [-13.416, -6.887, 25.529], [-11.362, -8.965, 25.529], [-16.35, -7.481, 25.529], [-14.296, -9.559, 25.529], [-12.242, -11.637, 25.529], [-17.231, -10.153, 25.529], [-15.177, -12.231, 25.529], [-13.122, -14.309, 25.529], [-18.111, -12.824, 25.529], [-16.057, -14.902, 25.529], [-10.481, -6.294, 25.529], [-10.09, -7.877, 28.315], [-15.079, -6.392, 28.315], [-13.025, -8.47, 28.315], [-10.97, -10.549, 28.315], [-15.959, -9.064, 28.315], [-13.905, -11.142, 28.315], [-11.851, -13.22, 28.315], [-16.84, -11.736, 28.315], [-14.785, -13.814, 28.315], [-12.731, -15.892, 28.315], [-17.72, -14.408, 28.315], [-12.144, -5.799, 28.315]]}, "work_of_adhesion_is_capped": "The calculated work to part is larger than the metal's own work of cohesion, so the work of adhesion is the latter. The work to part is the interface's, and a margin of under about 0.1 J/m² doesn't settle which would break first.", "run_times": ["search of a film's placings with PET-MAD (132 atoms): 146 s on 16 vCPUs (AMD EPYC).", "r²SCAN+rVV10 relaxation of a slab, 5 runs (48 to 132 atoms): 35 to 448 s each on 16 vCPUs (AMD EPYC, Intel Xeon)."]}